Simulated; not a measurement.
{"formula": "TlBe2WF8", "space_group": "R-3", "property": "magnetic ground state among collinear orders", "method": {"name": "r²SCAN+U (U = 3 eV on W)", "program": "dft", "known_error": "On oxides and halides with a U in our tests, it told rightly whether a magnet has a net moment or is an antiferromagnet in 158 of 184, missed measured ordered moments by 0.3 μB on average, and gave an order to 10 of 11 that really have none. Its competing phases and elements may have used any of our builds. Put on one zero, their energies agreed within 0.13 meV per atom in nine of ten, but about one magnetic run in fifty ended in another state."}, "notes": ["The moments are spins alone, and a site's is that within a sphere whose radius is about 0.4 of its atom's shortest bond. That holds only a third to three quarters of a 4d or 5d ion's spin.", "The values with spin–orbit coupling rest on a further run, with no atom moved and the spins started along c. All the others leave it out.", "The gap in r²SCAN+U may be too narrow, but a U on Mo or W can also open a gap in a crystal that is really a metal.", "The magnetic orders were compared without spin–orbit coupling, which is strong on W, and can change which is lowest."], "caution": "Some of these results are doubtful; see the notes after them.", "structure": {"cell": {"a": 4.858, "c": 24.771}, "sites": [["Tl", "3a", 0, 0, 0], ["Be", "6c", 0, 0, 0.2418], ["W", "3b", 0, 0, 0.5], ["F", "6c", 0, 0, 0.3017], ["F", "18f", 0.0181, 0.309, 0.218]], "relaxed_in": "r²SCAN+U (U = 3 eV on W)", "starting_structure": "a calculated one from the Alexandria database"}, "values": {"magnetic_order": "ferromagnetic", "kind_of_order_is_decided_in_this_method": false, "net_moment_μB_per_formula_unit": 3.0, "magnetisation_T": 0.21, "site_moments_μB": {"W": 1.54}, "with_spin_orbit": {"sizes_of_spin_moments_μB": {"W": 1.52}, "net_spin_moment_μB_per_formula_unit": 2.96}, "without_it_on_the_same_k_points": {"sizes_of_spin_moments_μB": {"W": 1.54}, "net_spin_moment_μB_per_formula_unit": 3.0}, "list_of_orders": [{"order": "spins opposed in 2/3 of the W–W pairs at 4.86 Å and 2/3 at 8.72 Å", "energy_meV_per_magnetic_atom": -0.1}, {"order": "spins opposed in 2/3 of the W–W pairs at 4.86 Å and 1/3 at 8.72 Å", "energy_meV_per_magnetic_atom": -0.1}, {"order": "parallel spins", "energy_meV_per_magnetic_atom": 0}, {"order": "spins opposed in none of the W–W pairs at 4.86 Å and all at 8.72 Å", "energy_meV_per_magnetic_atom": 0.0}]}, "ground_state": {"method": "r²SCAN+U", "program": "dft", "energy_above_hull_meV_per_atom": 30}, "notes_on_the_results": {"notes": ["By their coarse meshes of k-points, the list's energies can be several meV off.", "The lowest orders that were compared lie within 1 meV per magnetic atom of each other, so in this method the crystal would order only below about 10 K, if at all, unless other pairs of spins couple more strongly.", "The lowest calculated mixture of competing phases rests on the fitted energy of W, with which that metal's compounds are usually off by 0.1 eV for each of its atoms, and seldom by over 0.3. Alloys and other metal-rich compounds of W are left out in r²SCAN+U, and one of them might lower the mixture.", "The magnetic order is undecided, since the lowest states are too close to rank with confidence. One of them has opposed spins and no net moment, and the values are for another.", "No state is clearly lower than this one, of those found from five collinear starts. The list's distances and energies, per W, are from rougher runs with fewer k-points, on the structure relaxed from parallel spins. With the full k-points, and relaxed only where that promised a gain, the best other state lies 0.1 meV per W lower. That is so slight that parallel spins are shown by convention. The gap depends on the order: in r²SCAN+U and on the same k-points, another state, with opposed spins and no net moment, has a gap that is 0.19 eV wider. The list leaves out the state without moments, which lies at +3148."]}}